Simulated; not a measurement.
{"material": "amorphous Zr₅₅Zn₄₀Co₅", "nominal_atomic_percent": {"Co": 5.0, "Zn": 40.0, "Zr": 55.0}, "how_its_cells_were_made": "The learned potential PET-OMat-S 1.0 cooled 6 melts of about 100 atoms (starting temperature 1700 to 1900 K) at 13 to 15 K/ps, with its pressure corrected to DFT's, to 45% of their starting temperature, and then to 300 K in a few ps. VASP, in r²SCAN at one k-point, with collinear spin from a ferromagnetic start, then relaxed each glass's atoms and volume at 0 K. So fast a quench leaves more disorder than a real glass has, and the composition may really crystallise or unmix.", "cell": "Number 2 of 6. One cell's values scatter about the glass's.", "atoms_in_the_cell": {"Co": 6, "Zn": 40, "Zr": 55}, "structure": {"method": "A learned potential's quench, relaxed in r²SCAN by VASP.", "cubic_cell_side_angstrom": 12.388, "positions_angstrom": {"Co": [[6.4, 5.73, 1.53], [3.47, 10.62, 2.18], [7.53, 0.4, 12.15], [4.08, 0.47, 5.69], [1.68, 0.49, 8.52], [6.58, 2.05, 4.9]], "Zn": [[4.19, 11.23, 10.68], [5.88, 9.21, 11.52], [1.05, 10.3, 8.02], [7.77, 12.25, 4.96], [6.1, 3.42, 8.84], [9.39, 4.68, 4.49], [10.19, 5.53, 6.91], [7.77, 5.82, 6.09], [9.12, 0.59, 8.39], [9.01, 5.79, 10.95], [1.61, 7.39, 5.31], [9.9, 0.51, 5.83], [10.3, 8.15, 11.15], [2.26, 1.7, 10.52], [11.21, 10.6, 6.09], [10.4, 3.73, 11.45], [0.43, 8.39, 9.96], [3.2, 4.39, 6.9], [4.74, 6.92, 12.38], [8.3, 4.83, 8.78], [8.27, 9.4, 10.32], [4.28, 7.25, 10.04], [4.24, 2.0, 1.96], [5.75, 10.83, 6.07], [0.28, 5.42, 6.73], [0.21, 1.09, 0.98], [12.3, 9.04, 4.27], [3.78, 2.13, 8.11], [0.22, 8.9, 0.05], [5.74, 3.86, 6.4], [2.93, 9.27, 9.58], [1.85, 2.7, 2.16], [7.83, 12.35, 2.31], [9.51, 12.1, 10.8], [11.37, 11.26, 0.11], [3.53, 3.23, 12.29], [2.57, 0.46, 3.46], [1.13, 5.22, 1.81], [10.46, 3.05, 8.68], [6.83, 7.08, 10.13]], "Zr": [[1.49, 4.34, 4.5], [6.52, 8.24, 5.64], [8.38, 2.91, 6.67], [8.14, 2.3, 10.52], [4.22, 6.23, 4.77], [8.94, 2.11, 3.62], [5.32, 0.02, 3.66], [6.89, 11.73, 9.96], [11.88, 8.09, 7.18], [5.54, 6.16, 7.83], [8.15, 6.87, 3.27], [1.93, 6.53, 11.72], [9.79, 1.34, 0.78], [8.68, 10.48, 0.53], [6.3, 0.95, 7.19], [8.49, 10.47, 7.05], [1.01, 3.21, 8.48], [11.64, 5.73, 9.58], [5.6, 11.39, 0.82], [2.8, 0.26, 0.51], [3.11, 9.38, 0.08], [10.38, 11.24, 3.33], [1.83, 7.76, 2.42], [8.76, 4.53, 1.32], [3.81, 9.56, 4.36], [9.68, 8.2, 5.26], [5.1, 1.61, 10.77], [11.28, 6.14, 0.44], [7.78, 7.52, 0.37], [11.37, 3.1, 5.76], [10.74, 10.29, 9.24], [4.05, 2.94, 4.47], [8.89, 7.62, 8.36], [3.53, 4.48, 9.82], [0.93, 10.78, 2.15], [3.57, 8.61, 6.92], [5.33, 8.2, 2.35], [6.19, 4.67, 11.49], [10.55, 8.49, 2.07], [5.9, 9.31, 8.59], [2.13, 6.63, 8.33], [3.91, 5.04, 1.92], [1.86, 1.65, 6.08], [11.64, 6.21, 3.99], [3.7, 11.64, 7.9], [11.89, 0.47, 7.65], [11.48, 3.51, 2.41], [1.6, 11.1, 5.4], [6.59, 4.32, 3.72], [11.71, 1.32, 10.62], [7.79, 9.84, 3.5], [12.07, 0.88, 3.98], [1.22, 11.29, 10.65], [6.69, 2.29, 1.15], [0.78, 3.72, 11.87]]}}, "density": {"method": "The volume that VASP's r²SCAN gave after the learned potential's quench.", "known_error": "Against 31 measured amorphous metals it was 3% high on average, and its root-mean-square error in a change was 9%.", "g_per_cm3": 6.97}}